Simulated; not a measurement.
{"formula": "Tl4Mg3Cl10", "space_group": "I4/mmm", "property": "relaxed structure and formation energy", "method": {"name": "r²SCAN+rVV10", "program": "our DFT code"}, "notes": ["A learned potential took the relaxation's first steps, and DFT finished it. No distortion of lower symmetry was looked for, except any that an order of spins or orbitals brings, so the crystal may be unstable against one.", "The values with spin–orbit coupling rest on a further run, with no atom moved. All the others leave it out. In our tests on six compounds, our DFT code and VASP differed by 0.01 eV per atom on average in the coupling's effect on the formation energy.", "The hull is built from a list of measured and predicted phases of these elements, in the same method. Most of those were relaxed by a learned potential and then loosely by DFT, which in a few left the potential's cell as it was.", "Without spin–orbit coupling, which lowers free atoms of Tl, Pb, Bi and Po, the cohesive energy is too high.", "A label such as Tl1 counts that element's sites, in the structure's order.", "The formation energy is relative to hcp Tl, hcp Mg and Cl₂ molecules.", "Our list of phases has no other structure of this formula, so none was compared.", "Without spin–orbit coupling, the gap in r²SCAN+rVV10 of a halide of Tl or Pb is typically about 10% too narrow.", "With spin–orbit coupling a gap in r²SCAN+rVV10 is usually too narrow, so it needn't be nearer the real one than the gap without."], "structure": {"cell": {"a": 4.93, "c": 35.468}, "sites": [["Tl", "4e", 0, 0, 0.2987], ["Tl", "4e", 0, 0, 0.4316], ["Mg", "2a", 0, 0, 0], ["Mg", "4e", 0, 0, 0.141], ["Cl", "4c", 0, 0.5, 0], ["Cl", "4e", 0, 0, 0.0698], ["Cl", "4e", 0, 0, 0.21], ["Cl", "8g", 0, 0.5, 0.138]], "relaxed_in": "r²SCAN+rVV10", "before_relaxation": {"source": "a calculated one from the Alexandria database", "space_group": "I4/mmm", "cell": {"a": 5.026, "c": 36.035}, "sites": [["Tl", "4e", 0, 0, 0.2988], ["Tl", "4e", 0, 0, 0.4321], ["Mg", "2a", 0, 0, 0], ["Mg", "4e", 0, 0, 0.1408], ["Cl", "4c", 0, 0.5, 0], ["Cl", "4e", 0, 0, 0.0697], ["Cl", "4e", 0, 0, 0.2093], ["Cl", "8g", 0, 0.5, 0.1385]]}}, "values": {"formation_energy_eV_per_atom": -1.761, "energy_above_hull_meV_per_atom": 14, "cohesive_energy_eV_per_atom": 3.41, "band_gap_eV": 4.49, "gap_is_direct": false, "least_direct_gap_eV": 4.5, "density_g_per_cm3": 4.8, "volume_Å3_per_atom": 25.35, "magnetic_order": "none", "formation_energy_with_spin_orbit_eV_per_atom": -1.716, "band_gap_with_spin_orbit_eV": 4.17, "least_direct_gap_with_spin_orbit_eV": 4.18, "dimensions_of_bonding": 3, "is_polar": false, "nearest_neighbours_Å": {"Mg–Cl": 2.45, "Tl–Cl": 3.14}, "neighbours": {"Tl1": "9 Cl (1 at 3.14, 4 at 3.33 and 4 at 3.50 Å)", "Tl2": "12 Cl (4 at 3.46 and 8 at 3.49 Å) [TlCl₁₂ cuboctahedron]", "Mg1 and Mg2": "6 Cl at 2.45 to 2.52 Å [MgCl₆ octahedron]", "Cl1, Cl2 and Cl4": "2 Mg at 2.46 to 2.52 Å (175 to 180° apart) and 4 Tl at 3.33 to 3.49 Å", "Cl3": "1 Mg at 2.45 Å and 5 Tl (1 at 3.14 and 4 at 3.50 Å)"}, "lowest_mixture_of_other_formulas": [{"formula": "TlMgCl3", "space_group": "Pnma", "share_of_atoms": 0.882, "formation_energy_eV_per_atom": -1.85, "structure_is_from": "OQMD"}, {"formula": "TlCl", "space_group": "Pm-3m", "share_of_atoms": 0.118, "formation_energy_eV_per_atom": -1.214, "structure_is_from": "the Materials Project"}], "energy_above_that_mixture_meV_per_atom": 14}, "notes_on_the_results": {"notes": ["Through its 9 Cl, Tl1 shares faces with 5 Tl and 4 Mg, edges with 4 Tl, and corners with 8 Tl and 1 Mg. Through its 12 Cl, Tl2 shares faces with 6 Tl and 8 Mg, and corners with 12 Tl. Through its 6 Cl, Mg1 shares faces with 8 Tl, and corners with 6 Mg (Mg–Cl–Mg 180°). Through its 6 Cl, Mg2 shares faces with 8 Tl, and corners with 1 Tl and 5 Mg (Mg–Cl–Mg 175 to 180°).", "The relaxed crystal is itself among the listed phases, one from Alexandria.", "No moments survive from a start with parallel spins.", "The band gap is indirect, from a point near k = (0.45, 0, 0.01) to the zone-boundary point k = (0.5, 0, 0.5). At their nearest, the two edges' k-points lie 0.11 Å⁻¹ apart. The least direct gap lies at a point near k = (0.49, 0, 0.11). Here k is in the reciprocal axes of the conventional cell."], "on_the_method": {"known_error": "On compounds with a large volume per atom in our tests, it missed measured formation enthalpies by 0.06 eV per atom and volumes by 1.7% on average. Its competing phases and elements may have used any of our builds. Put on one zero, their energies agreed within 0.13 meV per atom in nine of ten, but about one magnetic run in fifty ended in another state."}}, "run_times": {"relaxation_and_ground_state": ["The learned potential PET-MAD, first guess at the structure, which DFT may not use (17 atoms): 14 s on 4 vCPUs (Intel Xeon).", "Our DFT code, r²SCAN+rVV10 single point, 2 runs (17 atoms, 25 k-points): 4 s and 12 s (spin-polarised) on 4 vCPUs (AMD EPYC).", "Our DFT code, r²SCAN+rVV10 relaxation, 2 runs (17 atoms): 19 s (25 k-points, 6 steps) and 26 s (128 k-points, 2 steps) on 4 vCPUs (Intel Xeon).", "Our DFT code, r²SCAN+rVV10 single point with band energies, 3 runs (17 atoms, 25 k-points): from 11 s (bands at 31 k-points) to 28 s (bands at 40 k-points) on 4 vCPUs, summing to 53 s.", "Our DFT code, r²SCAN+rVV10+SOC single point with band energies (17 atoms, 25 k-points, bands at 11 k-points): 3 s on one H100 GPU.", "Our DFT code, r²SCAN+rVV10+SOC single point with band energies (17 atoms, 25 k-points, with a search for the band edges over many further k-points): 7 s on 16 vCPUs (AMD EPYC).", "Together these used 10 vCPU-minutes and 3 s of an H100."]}}